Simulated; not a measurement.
{"formula": "AsPO5", "space_group": "P2_12_12_1", "property": "band gap", "method": {"name": "HSE06, without phonons or spin–orbit coupling, but for the values that name the coupling", "program": "dft"}, "notes": ["Coordinates of k are in the reciprocal axes of the conventional cell."], "structure": {"cell": {"a": 4.548, "b": 8.183, "c": 8.471}, "sites": [["As", "4a", 0.1231, 0.1499, 0.4019], ["P", "4a", 0.1123, 0.5343, 0.7826], ["O", "4a", 0.0433, 0.5038, 0.9594], ["O", "4a", 0.0885, 0.8199, 0.0396], ["O", "4a", 0.1566, 0.596, 0.2464], ["O", "4a", 0.1631, 0.0208, 0.8221], ["O", "4a", 0.2132, 0.7121, 0.7521]], "relaxed_in": "r²SCAN", "starting_structure": "a measured one from the Crystallography Open Database"}, "values": {"band_gap_eV": 4.53, "gap_type": "indirect, but nearly direct", "valence_top_at": "zone-boundary point k = (0, 0.5, 0)", "conduction_bottom_at": "Γ", "least_direct_gap_eV": 4.56, "least_direct_gap_at": "Γ", "band_gap_with_spin_orbit_eV": 4.53}, "ground_state": {"method": "r²SCAN", "program": "dft", "energy_above_hull_meV_per_atom": 0, "band_gap_eV": 3.26, "magnetic_order": "none"}, "notes_on_the_results": {"notes": ["Spin–orbit coupling doesn't change the gap in r²SCAN on this structure, and so is taken not to change HSE06's.", "The remaining notes are on the crystal's structure and ground state.", "An estimate puts this formula's other structure higher. It rests on a stored DFT result in the DFT code's r²SCAN+rVV10, shifted by a fit to the scale of the DFT code's r²SCAN. Only the shift depends on a structure that a learned potential relaxed."], "on_the_method": {"known_error": "In our tests on crystals other than halides to which it gave 4 to 6 eV, HSE06 missed 14 measured band gaps by 0.4 eV on average, nearly always too narrow, and 28 edges of absorption by as much, either way."}}, "run_times": {"this_property": ["HSE06 single point (28 atoms, 16 k-points): 81 s on 16 vCPUs (Intel Xeon).", "r²SCAN+SOC single point with band energies (28 atoms, 45 k-points, with a search for the band edges): 8.2 min on 16 vCPUs (AMD EPYC).", "Together these used 2.6 vCPU-hours.", "Of these, the runs added for a study of the band edges with spin–orbit coupling used 2.2 vCPU-hours."]}}